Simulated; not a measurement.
{"formula": "Mn4Sb3Te", "space_group": "P-6m2", "property": "electric field gradients and quadrupole couplings", "method": {"name": "r²SCAN", "program": "dft", "known_error": "In our tests on 74 crystals, none a known magnet or with a U, 83 quadrupole couplings lay typically 10% from the measured ones, but small ones can be far off, and in four salts with nearly degenerate d orbitals Fe's Mössbauer splittings were mostly 1.6 to 3 times too large."}, "notes": ["The gradients are for atoms at rest. Vzz is the tensor's principal value of largest size. A coupling is the size of eQVzz/h, for the isotope's tabulated quadrupole moment Q (Stone, IAEA, INDC(NDS)-0833, 2021). A site's number counts its element's sites in the structure's order.", "Spin–orbit coupling is left out, which can move the gradients at and beside Sb and Te. In our tests it moved some heavy elements' by next to nothing, and Bi's in Bi₂Se₃ by over half.", "The gradients are those of the magnetic state, whose order, uneven filling of the orbitals or slight distortion can give a site a gradient or an asymmetry that the structure's symmetry forbids. Where it makes a site's atoms differ, the largest is given. An NQR line leaves out the hyperfine field of that order, which would split it.", "The remaining notes are on the crystal's structure and ground state.", "r²SCAN can give a metal moments that are too large, or that the real one lacks, and can choose the wrong order.", "r²SCAN's large moments on Mn made several metals' volumes over 5% too large in our tests."], "caution": "Some of these results are doubtful; see the notes after them.", "structure": {"cell": {"a": 4.143, "c": 12.137}, "sites": [["Mn", "2g", 0, 0, 0.1209], ["Mn", "2g", 0, 0, 0.3679], ["Sb", "1c", "1/3", "2/3", 0], ["Sb", "2i", "2/3", "1/3", 0.2359], ["Te", "1d", "1/3", "2/3", 0.5]], "relaxed_in": "r²SCAN", "starting_structure": "a calculated one, made by putting other elements into a structure from the Materials Project or the Crystallography Open Database and relaxing it with the learned potential PET-OMat"}, "values": {"sites": {"Mn1": {"Vzz_1e21_V_per_m2": -1.35, "asymmetry": 0.0, "isotope": "55Mn", "quadrupole_coupling_size_MHz": 10.8, "highest_NQR_line_MHz": 3.23}, "Mn2": {"Vzz_1e21_V_per_m2": -1.68, "asymmetry": 0.0, "isotope": "55Mn", "quadrupole_coupling_size_MHz": 13.4, "highest_NQR_line_MHz": 4.02}, "Sb1": {"Vzz_1e21_V_per_m2": 6.81, "asymmetry": 0.0, "Vzz_axis": "along c", "isotope": "121Sb", "quadrupole_coupling_size_MHz": 89.5, "highest_NQR_line_MHz": 26.8}, "Sb2": {"Vzz_1e21_V_per_m2": -0.99, "asymmetry": 0.0, "Vzz_axis": "along c", "isotope": "121Sb", "quadrupole_coupling_size_MHz": 13.0, "highest_NQR_line_MHz": 3.89}, "Te": {"Vzz_1e21_V_per_m2": 0.77, "asymmetry": 0.0}}}, "ground_state": {"method": "r²SCAN", "program": "dft", "energy_above_hull_meV_per_atom": 49, "magnetic_order": "antiferromagnetic", "kind_of_order_is_decided_in_this_method": false}, "notes_on_the_results": {"notes": ["At Sb1, a coarser mesh of k-points changes the gradient by 8%.", "At Sb2, a coarser mesh of k-points changes the gradient by 13%.", "By Löwdin's projections, Sb1's p orbital along the axis of Vzz holds 1.22 electrons, and the two across it 1.30 each on average; Sb2's p orbital along the axis of Vzz holds 1.34 electrons, and the two across it 1.32 each on average. These counts move charge from anions to cations, so they compare only between sites with like neighbours, and to about 0.03 electron. In our tests an imbalance of under 0.2 electron followed the gradient poorly.", "At Mn1, Mn2 and Te, a coarser mesh of k-points may change the gradient by up to a quarter, or by 0.04 × 10²¹ V/m² where it is small.", "The remaining notes are on the crystal's structure and ground state.", "The magnetic order is undecided, since the lowest states are too close to rank with confidence."]}, "run_times": {"this_property": ["r²SCAN single point with electric field gradients, 2 runs (16 atoms, spin-polarised): 40 s (288 k-points) and 46 s (675 k-points) on 16 vCPUs (AMD EPYC).", "r²SCAN single point (16 atoms, 432 k-points, spin-polarised): 57 s on 16 vCPUs (AMD EPYC).", "Together these used 38 vCPU-minutes."]}}